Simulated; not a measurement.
{"formula": "ScAl3C3", "space_group": "P6_3/mmc", "property": "point defect", "of": {"defect": "Pm on Sc's site"}, "method": {"name": "r²SCAN supercell at one k-point, searched from several starting structures in PBEsol, corrected for its size, and set against HSE06's band edges, with the 4f electrons of Pm held in the core, as many as Pm³⁺ has", "program": "VASP 6.6.1, with our DFT code for the band edges and the permittivity, and pydefect 0.10.1 for the correction", "known_error": "This sort of defect wasn't checked systematically, but donors' levels deeper than 0.1 eV were 0.4 eV from measured ones on average, and anion vacancies' 0.6 eV; any level at which the 4f shell of Pm gains or loses an electron is missing, and so is any charge that needs one; formation energies were 0.5 eV off for Schottky and Frenkel pairs, nearly all in halides, and a like calculation of neutral oxygen vacancies was 0.8 eV off."}, "notes": ["Charges from +2 to −2 were calculated, in a supercell of 126 atoms whose images lie 10.0 Å apart. There, at one mean-value k-point, away from Γ, VASP relaxed 14 defect structures with PBEsol, and then, with r²SCAN, the best at each charge that the defect held. A relaxation stops, often at its first step in the second functional, once it is predicted to gain under 4 meV more in the first or 8 meV in the second, and that gain is counted. One that runs out of steps may have up to 50 meV left. The size correction (after Kumagai and Oba) uses a static permittivity of 22 to over 200 by axis.", "The 4f electrons of Pm are held in the core, so any band edge, level or trapping that they would bring is left out.", "An electron that might trap itself beside it wasn't sought. Only the nearest neighbours are listed, so longer bonds may be left out.", "The remaining notes are on the crystal's structure and ground state.", "In an intermetallic compound, boride, carbide or silicide of a transition metal, the gap in r²SCAN can be too wide as well as too narrow."], "structure": {"cell": {"a": 3.346, "c": 16.722}, "sites": [["Sc", "2a", 0, 0, 0], ["Al", "2c", "1/3", "2/3", 0.25], ["Al", "4f", "1/3", "2/3", 0.6295], ["C", "2d", "1/3", "2/3", 0.75], ["C", "4f", "1/3", "2/3", 0.0869]], "relaxed_in": "r²SCAN", "starting_structure": "a measured one from the Crystallography Open Database"}, "values": {"host_band_gap_eV": 0.74, "stable_charges": [0], "transition_levels": [], "formation_energy_with_fermi_level_at_valence_band_top_eV": {"0": 0.28, "-1": 1.2, "-2": 2.22}, "formation_energy_with_fermi_level_in_mid_gap_eV": 0.28, "growth_for_these_energies": {"favours_the_defect": "most", "chemical_potentials_from_elements_at_0_K_eV": {"Pm": -0.84, "Sc": -1.97}, "in_equilibrium_with": ["solid PmAl₃C₃ (structure by analogy)"]}}, "ground_state": {"method": "r²SCAN", "program": "our DFT code", "energy_above_hull_meV_per_atom": 0, "magnetic_order": "none"}, "notes_on_the_results": {"notes": ["Aligned by the mean electrostatic potential, HSE06's valence-band top lies 0.35 eV below r²SCAN's, and its conduction-band bottom 0.10 eV above r²SCAN's, whose gap is 0.29 eV with the supercell's settings. Unless it is said below, a deep level stays put while those edges move, so its depth changes by that edge's shift.", "The defect is neutral at every Fermi level, with no level in the gap. No negative state was found to be stable in the gap (though the crossing (0/−1) lies only 0.18 eV inside the conduction band).", "At a charge of 0, it has 6 C at 2.56 Å and 6 Al at 2.98 Å, where Sc had 6 C at 2.42 Å and 6 Al at 2.90 Å."]}, "run_times": {"this_property": ["Our DFT code, r²SCAN single point (14 atoms, 98 k-points): 6 s on 4 vCPUs (AMD EPYC).", "Our DFT code, HSE06 single point (14 atoms, 128 k-points): 22 s on 16 vCPUs (AMD EPYC).", "Our DFT code, r²SCAN single point with band energies (14 atoms, 162 k-points, bands at 4 k-points): 6 s on 4 vCPUs (AMD EPYC).", "Our DFT code, r²SCAN DFPT Γ-point phonons, permittivity and Born charges with their ground state (14 atoms, 128 k-points, 363-point k-mesh for the density and further k-points of its own for the field's response): 25 s on 16 vCPUs (AMD EPYC).", "Our DFT code, r²SCAN DFPT Γ-point phonons with their ground state (14 atoms, 507 k-points): 32 s on 16 vCPUs (AMD EPYC).", "pydefect, finite-size charge corrections, 16 runs: 3 to 8 s each on 4 vCPUs (AMD EPYC), summing to 79 s.", "Its runs, timed or not, include those on the perfect crystal, and any on an element, but not those behind its hull of competing phases."]}}